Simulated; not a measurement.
{"formula": "Cu3WO6", "space_group": "Pa-3", "property": "magnetic ordering temperature, exchange couplings and magnons", "method": {"name": "r²SCAN+U (U = 3 eV on Cu and 3 eV on W) fit to collinear orders' energies, with a classical Monte Carlo", "program": "The DFT code and UppASD 6.0.2", "known_error": "Our tests had too few crystals with such spins to give its error."}, "notes": ["These values belong to the calculated collinear order, which may well not be the real one, and another order would have others.", "The couplings are from the energies of collinear orders, with the relaxed crystal held. 21 runs were made, in cells of up to 160 atoms. The k-meshes have 8 to 27 points.", "The magnons are from linear spin-wave theory without anisotropy.", "Without a U, this fit gave KCuF₃ five times its measured temperature, so with spins on Cu its temperatures may be far too high.", "The Curie–Weiss temperature is much rougher than an ordering temperature, and can have the wrong sign where couplings compete.", "A coupling's neighbours are the number of such pairs that an atom of its first site has, on average.", "With the same couplings, quantum spins S would have mean-field and Curie–Weiss temperatures (S + 1)/S times as large as these classical ones.", "With a U the couplings and magnons may still be too strong. Classical spins order too low, which can hide that in the temperature.", "The values leave out spin–orbit coupling.", "The remaining notes are on the crystal's structure and ground state.", "In our tests on ten oxides and oxychlorides of divalent Cu, the gap in r²SCAN with a U missed measured ones by 0.4 eV on average, and was from 1.0 too narrow to 0.4 too wide.", "r²SCAN+U can choose the wrong magnetic order, or give one to a crystal that really has none."], "structure": {"cell": {"a": 9.799}, "sites": [["Cu", "24d", 0.0965, 0.2495, 0.8598], ["W", "8c", 0.3834, 0.3834, 0.3834], ["O", "24d", 0.0383, 0.1949, 0.5565], ["O", "24d", 0.09, 0.7192, 0.697]], "relaxed_in": "r²SCAN+U (U = 3 eV on Cu and 3 eV on W)", "starting_structure": "a measured one from the Crystallography Open Database"}, "values": {"neel_temperature_K": 22, "mean_field_temperature_K": 70, "curie_weiss_temperature_K": -65, "model_keeps_the_order": true, "magnon_bandwidth_meV": 39, "fastest_magnon_speed_km_per_s": 5.3, "mean_spins_with_what_they_induce_μB": {"Cu": 1.0}, "chief_couplings": [{"pair": "Cu–Cu", "distance_Å": 2.97, "neighbours": 2, "spins": "opposed", "J_meV": -1.1}, {"pair": "Cu–Cu", "distance_Å": 3.18, "neighbours": 2, "spins": "parallel", "J_meV": 0.99}, {"pair": "Cu–Cu", "distance_Å": 3.58, "neighbours": 2, "spins": "opposed", "J_meV": -7.95}, {"pair": "Cu–Cu", "distance_Å": 4.71, "neighbours": 2, "spins": "parallel", "J_meV": 0.16}, {"pair": "Cu–Cu", "distance_Å": 4.85, "neighbours": 2, "spins": "opposed", "J_meV": 0.25}, {"pair": "Cu–Cu", "distance_Å": 4.9, "neighbours": 2, "spins": "opposed", "J_meV": -0.02}, {"pair": "Cu–Cu", "distance_Å": 5.14, "neighbours": 2, "spins": "parallel", "J_meV": 0.07}, {"pair": "Cu–Cu", "distance_Å": 5.35, "neighbours": 2, "spins": "opposed", "J_meV": 0.18}, {"pair": "Cu–Cu", "distance_Å": 5.62, "neighbours": 2, "spins": "parallel", "J_meV": 0.15}, {"pair": "Cu–Cu", "distance_Å": 5.71, "neighbours": 2, "spins": "parallel", "J_meV": -0.9}, {"pair": "Cu–Cu", "distance_Å": 5.75, "neighbours": 2, "spins": "opposed", "J_meV": 0.04}, {"pair": "Cu–Cu", "distance_Å": 5.92, "neighbours": 1, "spins": "opposed", "J_meV": -0.14}, {"pair": "Cu–Cu", "distance_Å": 5.94, "neighbours": 1, "spins": "opposed", "J_meV": 0.06}, {"pair": "Cu–Cu", "distance_Å": 6.41, "neighbours": 2, "spins": "parallel", "J_meV": -0.11}, {"pair": "Cu–Cu", "distance_Å": 6.51, "neighbours": 2, "spins": "opposed", "J_meV": -0.09}]}, "ground_state": {"method": "r²SCAN+U", "program": "dft", "energy_above_hull_meV_per_atom": 21, "magnetic_order": "antiferromagnetic"}, "notes_on_the_results": {"notes": ["They are fitted to E = −Σ J e·e over pairs of unit vectors, so a positive J favours parallel spins. There are 16 couplings, out to 6.5 Å, which take in those of longer bonds. Of the couplings, 1 is too small to tell from none, and taken as none. The fit misses the energies by 0.01 meV per spin, where those energies span 17 meV per spin.", "All of one atom's couplings add up to: Cu +18.2 meV. In such a sum each counts as positive where it favours this order. In the model, parallel spins lie 17 meV per spin above this order, with the structure held.", "In the model this order is stable against every small turn, so no spiral, canting or other order lies lower."]}, "run_times": {"this_property": ["r²SCAN+U single point, 21 runs (spin-polarised): from 30 s (80 atoms, 3×3×3 k-mesh) to 4.7 min (160 atoms, 2×2×2 k-mesh) on 16 vCPUs (AMD EPYC), summing to 38 min.", "UppASD, classical Heisenberg Monte Carlo temperature scan with the model's ground state and spin waves (24 spins and 336 couplings per cell, supercells of some thousands of spins): 27 s on 16 vCPUs (AMD EPYC).", "Together these used 10 vCPU-hours."]}}